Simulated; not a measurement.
{"formula": "ScAg4", "space_group": "I4/mmm", "property": "Bader charges", "method": {"name": "r²SCAN, with Bader's analysis of the density", "program": "our DFT code", "known_error": "In our tests on over 100 crystals, our DFT code's and VASP's mean charges of an element differed by 0.01 e in the median, and by about 0.3 e at most, in perchlorates, where our DFT code's match a calculation with all the electrons."}, "notes": ["Sites are numbered by element in the order of the structure's list, and are given only where an element's atoms differ by 0.05 e or more.", "A Bader charge is not an oxidation state: in a salt it's usually smaller, and in an alloy it also counts how the atoms share the space.", "Our own script averages the atoms' charges, and gives any maximum of the density on a bond between two like atoms of a non-metal or metalloid to those atoms.", "Electrons between the atoms, as in an electride, count as an atom's unless the density has a maximum there."], "structure": {"cell": {"a": 3.502, "c": 14.842}, "sites": [["Sc", "2a", 0, 0, 0], ["Ag", "4e", 0, 0, 0.201], ["Ag", "4e", 0, 0, 0.3978]], "relaxed_in": "r²SCAN", "starting_structure": "a calculated one from the Alexandria database"}, "values": {"mean_charges_e": {"Sc": 1.58, "Ag": -0.4}, "charges_of_unlike_sites_e": {"Ag1": -0.13, "Ag2": -0.66}, "mean_basin_volumes_Å3": {"Sc": 11.4, "Ag": 19.9}}, "ground_state": {"method": "r²SCAN", "program": "our DFT code", "energy_above_hull_meV_per_atom": 48, "magnetic_order": "none"}, "notes_on_the_results": {"notes": ["The remaining notes are on the crystal's structure and ground state.", "The crystal's relaxation began in space group Immm with 5 atoms in the primitive cell, and ended within 0.03 Å of the higher symmetry of space group I4/mmm.", "The crystal lies 48 meV per atom above another structure of this formula, a measured one (COD 2105374) in space group I4/m."]}, "run_times": {"this_property": ["Our DFT code, r²SCAN single point with Bader charges (5 atoms, 1,125 k-points): 15 s on 4 vCPUs (AMD EPYC)."]}}